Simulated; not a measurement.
{"formula": "Na2Ga2GeS6", "space_group": "Fdd2", "property": "relaxed structure and ground state", "method": {"name": "PBEsol", "program": "VASP 6.6.1", "in_general": "The crystal is relaxed with density functional theory in VASP, a plane-wave PAW code, using PBEsol, a GGA functional, with spin. DFT starts from a learned potential's guess (PET-MAD or PET-OMat) where that lies near the starting structure, and from the starting structure too where the guess goes far. A few collinear magnetic orders are tried wherever a moment survives, and the relaxation keeps the starting symmetry unless such an order lowers it. All this is at 0 K, for perfectly ordered crystals, without zero-point energy, spin–orbit coupling, a Hubbard U or long-range dispersion forces. VASP gives the energies, forces and stresses, and our own optimiser moves the atoms and the cell, with the stress corrected for the finite cutoff."}, "values": {"volume_Å3_per_atom": 23.37, "density_g_per_cm3": 2.91, "formation_energy_eV_per_atom": -0.821, "band_gap_eV": 2.67, "least_direct_gap_eV": 2.67, "magnetic_order": "none"}, "structure": {"cell": {"a": 12.542, "b": 22.451, "c": 7.303}, "sites": [["Na", "16b", 0.0843, 0.2044, 0], ["Ga", "16b", 0.1096, 0.1169, 0.5354], ["Ge", "8a", 0, 0, 0.2505], ["S", "16b", 0.0466, 0.4234, 0.5766], ["S", "16b", 0.0641, 0.3599, 0.0676], ["S", "16b", 0.1099, 0.2722, 0.6748]], "relaxed_in": "PBEsol", "starting_structure": "a measured one from the Crystallography Open Database", "before_relaxation": {"space_group": "Fdd2", "cell": {"a": 12.405, "b": 22.73, "c": 7.274}, "sites": [["Na", "16b", 0.0814, 0.2052, 0], ["Ga", "16b", 0.1151, 0.1153, 0.5307], ["Ge", "8a", 0, 0, 0.259], ["S", "16b", 0.0478, 0.4241, 0.5792], ["S", "16b", 0.0608, 0.3635, 0.0667], ["S", "16b", 0.1069, 0.2725, 0.6837]]}}, "measured": ["Measured at an unlisted temperature: a = 12.405 Å, b = 22.730 Å and c = 7.274 Å (Yohannan and Vidyasagar, Journal of Solid State Chemistry, 2016; COD 1561497). The relaxed volume is 0.3% larger. In the measured cell, the relaxed fractional coordinates put every atom within 0.10 Å of its measured place."], "notes_on_the_results": {"notes": ["Relaxed Na₂Ga₂GeS₆: space group Fdd2, 22 atoms in the primitive cell, 23.37 Å³ per atom, 2.91 g/cm³", "Neighbours: Na has 6 S (4 at 2.80 to 2.90 and 2 at 3.35 to 3.54 Å) [1 more S at 3.94 Å]. Ga has 4 S (1 at 2.25, 1 at 2.28 and 2 at 2.31 Å) [GaS₄ tetrahedron, angles 101 to 116°]. Ge has 4 S (2 at 2.22 and 2 at 2.23 Å) [GeS₄ tetrahedron]. S1 has 1 Ge at 2.22 Å, 1 Ga at 2.31 Å (Ge–S–Ga 101°) and 2 Na at 2.90 and 3.35 Å. S2 has 2 Ga at 2.25 and 2.28 Å (107° apart) and 2 Na at 2.81 and 3.54 Å. S3 has 1 Ge at 2.23 Å, 1 Ga at 2.31 Å (Ge–S–Ga 106°) and 2 Na at 2.80 and 2.84 Å. The shortest Ga–Ge distance is 3.48 Å, Ga–Ga 3.65 Å and Na–Ga 3.85 Å.", "Formation energy: −0.821 eV per atom, from bcc Na (space group Im-3m), α-Ga (space group Cmce), Ge (space group Fd-3m) and orthorhombic S₈ (space group Fddd).", "Magnetism: no moments survive from a start with parallel spins.", "Band gap (PBEsol): 2.67 eV, direct, at Γ."]}, "run_times": {"this_calculation": ["VASP, PBEsol single point, 2 runs (22 atoms): 77 s (15 k-points, spin-polarised, light settings) and 3.9 min (48 k-points) on 32 vCPUs.", "The learned potential PET-OMat, finite-difference Hessian to precondition DFT's relaxation (22 atoms): 12 s on 4 vCPUs (AMD EPYC).", "VASP, PBEsol relaxation (22 atoms, 15 k-points, 3 steps): 4.5 min on 32 vCPUs (AMD EPYC).", "VASP, PBEsol single point with band energies (22 atoms, 20 k-points, bands at 31 k-points): 7.7 min on 32 vCPUs (Intel Xeon).", "Together these used 9.2 vCPU-hours."]}}